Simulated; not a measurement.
{"formula": "Cs2Au2Tl", "space_group": "C2/c", "property": "Bader charges", "method": {"name": "r²SCAN, with Bader's analysis of the density", "program": "our DFT code", "known_error": "In our tests on over 100 crystals, our DFT code's and VASP's mean charges of an element differed by 0.01 e in the median, and by about 0.3 e at most, in perchlorates, where our DFT code's match a calculation with all the electrons."}, "notes": ["A Bader charge is not an oxidation state: in a salt it's usually smaller, and in an alloy it also counts how the atoms share the space.", "Our own script averages the atoms' charges, and gives any maximum of the density on a bond between two like atoms of a non-metal or metalloid to those atoms.", "Electrons between the atoms, as in an electride, count as an atom's unless the density has a maximum there.", "The values leave out spin–orbit coupling."], "structure": {"cell": {"a": 11.969, "b": 7.114, "c": 8.835, "beta": 104.24}, "sites": [["Cs", "8f", 0.143, 0.1362, 0.1287], ["Au", "8f", 0.1456, 0.3564, 0.4933], ["Tl", "4e", 0, 0.5967, 0.25]], "relaxed_in": "r²SCAN", "starting_structure": "a calculated one from the Alexandria database"}, "values": {"mean_charges_e": {"Cs": 0.7, "Au": -0.72, "Tl": 0.04}, "mean_basin_volumes_Å3": {"Cs": 38.1, "Au": 35.0, "Tl": 36.1}}, "ground_state": {"method": "r²SCAN", "program": "our DFT code", "energy_above_hull_meV_per_atom": 46, "magnetic_order": "none"}, "run_times": {"this_property": ["Our DFT code, r²SCAN single point with Bader charges (10 atoms, 245 k-points): 26 s on 16 vCPUs (Intel Xeon)."]}}